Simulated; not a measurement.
{"formula": "CoPtCuGa", "space_group": "F-43m", "property": "optical response and colour of a metal", "method": {"name": "r²SCAN", "program": "dft", "known_error": "In our tests on 21 metals, its reflectance near 633 nm missed the measured one by 4 percentage points in the median, but by 19 to 28 in copper, TiN and AuAl₂, and in an earlier test by 38 in VN."}, "notes": ["The spectrum is that of independent particles, without local fields or spin–orbit coupling. The free electrons' damping isn't calculated, but taken as 0.1 eV. The transitions between bands are smeared by 0.1 eV, and their lifetimes, which would smooth peaks and dips, are left out.", "A reflectance is a flat surface's at normal incidence, and the colour is that of its mirror reflection in daylight. They and ε are means over polarisations. The film is free-standing and has that mean ε, and the sunlight is AM1.5G. The sphere is far smaller than the wavelength, and a value for a range is a mean over photon energy.", "The lowest plasmon is taken as the first energy at which ε₁ rises through zero with an ε₂ under 2, or under 5 if that zero is sharp. The strongest peak of energy loss can lie far higher. Over 8 eV ε₁ often grazes zero, so the plasmon can be many eV wide, and another zero could have counted. Its energy hasn't been tested against measurement.", "The remaining notes are on the crystal's structure and ground state.", "r²SCAN puts the magnetic metals Cr, Fe and Co too low in energy beside many of their compounds, so one that has been made can seem unstable, most of all where that element is among its competing phases.", "r²SCAN can give a metal moments that are too large, or that the real one lacks, and can choose the wrong order."], "caution": "Some of these results are doubtful; see the notes after them.", "values": {"unscreened_plasma_energy_of_free_electrons_eV": 5.49, "polarisation_of_plasmon_and_onset": "in the direction in which the crystal conducts best", "lowest_plasmon_eV": 14.57, "interband_onset_eV": null, "reflectance_percent": {"450 nm": 55, "550 nm": 58, "633 nm": 65, "650 nm": 66}, "permittivity_at_633_nm": {"ε1": -9.3, "ε2": 13}, "interband_ε2": {"0.5 eV": 48, "0.75 eV": 71, "1 eV": 52, "1.25 eV": 30, "1.5 eV": 22, "2 eV": 13, "3 eV": 7.3, "5 eV": 8.1}, "plasmonic_quality_−ε1/ε2_at_633_nm": 0.7, "colour_CIELAB": {"L*": 81, "a*": 3, "b*": 3, "C*": 4}, "sunlight_absorbed_by_an_opaque_piece_percent": 33, "daylight_through_a_10_nm_film_percent": 31, "width_of_hyperbolic_range_eV": null, "absorption_of_a_small_sphere_in_water_um2_per_um3": {"400 to 700 nm": 24, "700 to 1350 nm": 3.9}, "mean_interband_ε2_from_800_to_2500_nm": 46}, "structure": {"cell": {"a": 5.938}, "sites": [["Co", "4a", 0, 0, 0], ["Pt", "4b", 0.5, 0.5, 0.5], ["Cu", "4c", 0.25, 0.25, 0.25], ["Ga", "4d", 0.75, 0.75, 0.75]], "relaxed_in": "r²SCAN", "starting_structure": "a calculated one from the Alexandria database"}, "ground_state": {"method": "r²SCAN", "program": "dft", "energy_above_hull_meV_per_atom": 78, "magnetic_order": "antiferromagnetic"}, "notes_on_the_results": {"notes": ["The free electrons' plasma energy is 5.49 eV (5.9 at 38° from b, 5.9 at 38° from a and 4.5 at 55° from a). The plasmon is given for light polarised in the direction in which the crystal conducts best. That polarisation's ε₁ first rises through zero at 3.63 eV, but with an ε₂ of 6.3 that is too damped to count as a plasmon. The lowest zero that is sharp, or has little loss, is the plasmon at 14.57 eV.", "Up to 8 eV, the mean ε₂ of the transitions between bands has local peaks of 72 at 0.8 eV and 8.2 at 5.0 eV. For light polarised in the direction in which the crystal conducts best, the ε₂ of the transitions between bands is already over 1 at 0.3 eV, the lowest energy that is looked at, so no onset is given. A clear window, in which it stays under 1 just above the plasmon, is looked for only where the plasmon lies under 5 eV.", "At 633 nm, depending on the polarisation, the reflectance runs from 62 to 70%, a contrast of 8 points.", "Between 0.5 and 5 eV, a small sphere of it in water absorbs with its most prominent peak at 3.48 eV, where its cross-section for each volume is 49 μm² per μm³ and ε is −0.22 + 5.6i for the polarisation that absorbs most. The sphere's plasmon needs ε₁ near −3.5 and a small ε₂.", "From 5.29 eV to 5.53 eV, ε₁ is negative for one polarisation and positive for another, and that is the widest of several such stretches. But to count as hyperbolic it has to be larger in size than ε₂ in both, and no such range is 0.05 eV wide. Within that stretch it comes nearest at 5.40 eV, where ε is −0.37 + 7.2i at 55° from c and 0.39 + 6.9i at 45° from a.", "r²SCAN puts the filled d bands of Cu too high, so any transitions from them begin too low, in a true metal by some tenths of an eV. These are the figures of the magnetic order that is given, and can change much with that order. The plasma energy and colour can be far off if the moments are false. Its magnetic order, with its orbitals, has less symmetry than the structure, and so adds to any difference between polarisations. Domains, or warmth, would average that part out.", "The order of its spins splits polarisations that the structure makes alike, so its contrast between polarisations and any hyperbolic range may owe something to that order, and aren't given as values."]}, "run_times": {"this_property": ["r²SCAN single point with independent-particle optics (8 atoms, 864 k-points, 123 bands, k·p interpolation between the k-points, spin-polarised): 4.5 min on 4 vCPUs (Intel Xeon)."]}}